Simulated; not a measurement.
{"formula": "MnB4", "space_group": "Pnnm", "property": "dilute substitutional solute", "of": {"solute": "Y", "on_the_site_of": "Mn"}, "method": {"name": "r²SCAN supercell, relaxed in a fixed cell and corrected for its strain", "program": "dft", "known_error": "In pure non-magnetic metals, plain r²SCAN missed 22 measured heats of solution by 0.13 eV on average and up to 0.5, 32 changes of volume by 0.6 Å³ and up to 3.8, with transition metals' the worst, and 18 bindings with a vacancy by 0.07 eV and up to 0.2, and all three heats at saturation were 0.3 to 0.7 eV too high; no compound was checked; no magnet was checked in this functional."}, "notes": ["One atom of Y took the place of one of Mn in an antiferromagnetic supercell of 80 atoms that repeats every 9.2 Å, and the atoms were relaxed in the fixed cell.", "The remaining notes are on the crystal's structure and ground state.", "r²SCAN can give a metal moments that are too large, or that the real one lacks, and can choose the wrong order."], "values": {"replaces": "Mn", "heat_of_solution_from_its_element_eV": 6.78, "chemical_potential_of_the_replaced_atom_for_that_heat_from_its_element_eV": -1.18, "heat_of_solution_at_saturation_eV": 10.08, "change_of_volume_Å3_per_solute_atom": 16.5}, "structure": {"cell": {"a": 4.594, "b": 5.336, "c": 2.938}, "sites": [["Mn", "2a", 0, 0, 0], ["B", "4g", 0.1666, 0.3691, 0], ["B", "4g", 0.2345, 0.6835, 0]], "relaxed_in": "r²SCAN", "starting_structure": "a calculated one from the Materials Project"}, "ground_state": {"method": "r²SCAN", "program": "dft", "energy_above_hull_meV_per_atom": 0, "magnetic_order": "antiferromagnetic"}, "notes_on_the_results": {"notes": ["Its heat of solution on Mn is 6.78 eV, counted from hcp Y (space group P6_3/mmc, ferromagnetic in r²SCAN, unlike the real metal; the moments lower that metal by about 40 meV per Y atom). That is for the growth of the host that favours the solute most, with a chemical potential, counted from the element at 0 K, of −1.18 eV for Mn, in equilibrium with elemental B. At saturation the heat on Mn is 10.08 eV, with chemical potentials, counted from the elements at 0 K, of −3.23 eV for Y and −1.10 eV for Mn, in equilibrium with solid YB₄ from the Materials Project. The higher the heat at saturation, the less dissolves there. The other elements' sites weren't calculated, and may be cheaper.", "Relaxing moves the nearest atoms: 12 B by 0.14 Å outwards. The Y stays on the site, and as nearest neighbours has 12 B at 2.16 to 2.38 Å. By the cell's stress and the host's bulk modulus, each atom of Y would swell the crystal by 16.5 Å³, or 229% of a mean atom's volume. For the fixed cell's strain, 0.28 eV has been taken off its energy there. For a large misfit, larger cells changed the heats by up to 0.2 eV in our three tests, and may change them by more. The Y itself has next to no moment. The cell has a net moment of 0.53 μB.", "No site between the atoms was calculated. The cell was relaxed again after the Y had been pushed 0.3 Å off its place, so that no symmetry could hold it. That gained no more than 0.02 eV. A lower form may still have been missed. Zero-point motion and the entropy of vibrations are left out."]}, "run_times": {"this_property": ["Choice of a supercell: 3 s on 16 vCPUs (AMD EPYC).", "r²SCAN single point, 4 runs (spin-polarised): from 17 s (10 atoms, 2,048 k-points) to 2.3 min (80 atoms, 256 k-points) on 16 vCPUs (AMD EPYC), summing to 3.2 min.", "r²SCAN relaxation in a fixed cell, 3 runs (80 atoms, 3×3×3 k-mesh, spin-polarised): from 27 s (5 steps) to 77 s (6 steps) on 16 vCPUs (AMD EPYC), summing to 2.4 min.", "Together these used 91 vCPU-minutes.", "Its runs, timed or not, include those on the perfect crystal, but not any shared ones behind its elements' energies and its competing phases."]}}